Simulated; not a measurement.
{"formula": "Zr3Co", "space_group": "Pnma", "property": "Bader charges", "method": {"name": "r²SCAN, with Bader's analysis of the density", "program": "our DFT code", "known_error": "In our tests on over 100 crystals, our DFT code's and VASP's mean charges of an element differed by 0.01 e in the median, and by about 0.3 e at most, in perchlorates, where our DFT code's match a calculation with all the electrons."}, "notes": ["Sites are numbered by element in the order of the structure's list, and are given only where an element's atoms differ by 0.05 e or more.", "A Bader charge is not an oxidation state: in a salt it's usually smaller, and in an alloy it also counts how the atoms share the space.", "Our own script averages the atoms' charges, and gives any maximum of the density on a bond between two like atoms of a non-metal or metalloid to those atoms.", "Electrons between the atoms, as in an electride, count as an atom's unless the density has a maximum there.", "The remaining notes are on the crystal's structure and ground state.", "r²SCAN puts the magnetic metals Cr, Fe and Co too low in energy beside many of their compounds, so one that has been made can seem unstable, most of all where that element is among its competing phases."], "caution": "The crystal's structure or ground state is in some doubt; see the notes after the results.", "structure": {"cell": {"a": 6.146, "b": 9.139, "c": 5.735}, "sites": [["Zr", "4c", 0.036, 0.25, 0.1557], ["Zr", "8d", 0.1809, 0.0636, 0.6684], ["Co", "4c", 0.385, 0.25, 0.9222]], "relaxed_in": "r²SCAN", "starting_structure": "a calculated one from the Alexandria database"}, "values": {"mean_charges_e": {"Zr": 0.7, "Co": -2.1}, "charges_of_unlike_sites_e": {"Zr1": 0.79, "Zr2": 0.66}, "mean_basin_volumes_Å3": {"Zr": 19.7, "Co": 21.6}}, "ground_state": {"method": "r²SCAN", "program": "our DFT code", "energy_above_hull_meV_per_atom": 41, "magnetic_order": "none"}, "notes_on_the_results": {"notes": ["The remaining notes are on the crystal's structure and ground state.", "Another structure of this formula, a measured one (COD 1524752) in space group Cmcm, lies 17 meV per atom below the crystal."]}, "run_times": {"this_property": ["Our DFT code, r²SCAN single point with Bader charges (16 atoms, 294 k-points): 48 s on 16 vCPUs (Intel Xeon)."]}}